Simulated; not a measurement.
{"formula": "Sr2Mg2P3", "space_group": "C2/m", "property": "Seebeck coefficient against doping and temperature", "of": {"carriers": "electrons"}, "method": {"name": "Boltzmann equation at a constant relaxation time, on HSE06's bands with spin–orbit coupling, as our own script fitted them to its levels and r²SCAN's", "program": "The DFT code and BoltzTraP2 26.3.1", "known_error": "In our tests on 16 doped crystals with gaps under 1 eV in r²SCAN, it missed 66 measured coefficients by 20 μV/K in the median, and nine in ten by under 70. Our checks add no k-points between the lines that a note describes, so a value can occasionally be off by several times what they show, above all where many bands cross near an edge, as in a supercell."}, "notes": ["Each mass is that of one parabolic band with as many electrons and the same conductivity or Seebeck coefficient. Those are of the electrons alone, and count the undoped crystal's own among them.", "The values without an axis are for grains of all orientations side by side. In so low a symmetry the axes are the conductivity's principal ones, which are found anew at each doping and temperature.", "While one sign of carrier conducts, the coefficient depends on how the relaxation time changes with energy, and not on its length. The second set of values has scattering in proportion to the density of states, which in doped crystals missed measurements by more, nearly always falling short, and sometimes had the wrong sign.", "The highest power factor is sought among the dopings of 10¹⁷ to 10²¹ per cm³ that give the coefficient the carriers' own sign, and leave the Fermi level within 0.5 eV of the gap.", "Doping only moves the Fermi level in the static crystal's bands, which is crude at 10²¹ per cm³. Phonon drag and polarons are left out, and whether the crystal can be so doped or so heated isn't calculated."], "caution": "Some of these results are doubtful; see the notes after them.", "structure": {"cell": {"a": 16.12, "b": 4.31, "c": 12.034, "beta": 126.3}, "sites": [["Sr", "4i", 0.1151, 0, 0.4643], ["Sr", "4i", 0.2285, 0, 0.8295], ["Mg", "4i", 0.0883, 0, 0.1552], ["Mg", "4i", 0.4604, 0, 0.1834], ["P", "4i", 0.1152, 0, 0.9633], ["P", "4i", 0.3481, 0, 0.6992], ["P", "4i", 0.4326, 0, 0.3856]], "relaxed_in": "r²SCAN", "starting_structure": "a calculated one from the Alexandria database"}, "values": {"net_doping_per_cm3": [1e+18, 1e+19, 1e+20, 1e+21], "seebeck_coefficient_microvolt_per_K": {"300 K": [-494, -299, -128, -10], "600 K": [-584, -387, -197, -35], "900 K": [-604, -430, -235, -63]}, "seebeck_coefficient_with_scattering_by_density_of_states_microvolt_per_K": {"300 K": [-436, -244, -86, -6], "600 K": [-533, -336, -154, -10], "900 K": [-563, -387, -196, -23]}, "seebeck_coefficient_by_axis_microvolt_per_K": {"best conducting": {"300 K": [-499, -304, -133, -11], "600 K": [-591, -394, -203, -27], "900 K": [-602, -434, -238, -48]}, "second": {"300 K": [-480, -286, -114, -12], "600 K": [-563, -366, -176, -64], "900 K": [-604, -417, -226, -107]}, "third": {"300 K": [-513, -319, -150, 11], "600 K": [-604, -406, -210, -24], "900 K": [-619, -443, -243, -51]}}, "conductivity_over_relaxation_time_1e18_per_ohm_m_s": {"300 K": [0.045, 0.45, 4.3, 29], "600 K": [0.041, 0.41, 4.0, 27], "900 K": [0.038, 0.37, 3.6, 25]}, "conductivity_over_relaxation_time_by_axis_1e18_per_ohm_m_s": {"best conducting": {"300 K": [0.086, 0.86, 8.5, 66], "600 K": [0.083, 0.83, 8.2, 60], "900 K": [0.079, 0.77, 7.5, 53]}, "second": {"300 K": [0.042, 0.42, 3.7, 17], "600 K": [0.034, 0.33, 3.1, 18], "900 K": [0.028, 0.28, 2.6, 19]}, "third": {"300 K": [0.0067, 0.067, 0.72, 3.7], "600 K": [0.0074, 0.074, 0.75, 4.0], "900 K": [0.0074, 0.071, 0.7, 4.1]}}, "undoped_seebeck_coefficient_microvolt_per_K": {"600 K": -44, "900 K": -42}, "undoped_seebeck_coefficient_with_scattering_by_density_of_states_microvolt_per_K": {"600 K": -105, "900 K": -62}, "undoped_seebeck_coefficient_by_axis_microvolt_per_K": {"best conducting": {"600 K": 61, "900 K": 38}, "second": {"600 K": -411, "900 K": -314}, "third": {"600 K": null, "900 K": -224}}, "undoped_conductivity_over_relaxation_time_1e18_per_ohm_m_s": {"600 K": 0.00016, "900 K": 0.0092}, "undoped_conductivity_over_relaxation_time_by_axis_1e18_per_ohm_m_s": {"best conducting": {"600 K": 0.00034, "900 K": 0.021}, "second": {"600 K": 9.3e-05, "900 K": 0.0051}, "third": {"600 K": 3.1e-05, "900 K": 0.0016}}, "undoped_carriers_of_each_sign_per_cm3": {"600 K": 2000000000000000.0, "900 K": 1.3e+17}, "fermi_level_above_the_conduction_band_bottom_eV": {"300 K": [-0.08, -0.02, 0.07, 0.32], "600 K": [-0.22, -0.1, 0.04, 0.32], "900 K": [-0.38, -0.21, -0.01, 0.3]}, "conductivity_mass_in_electron_masses": {"300 K": [0.63, 0.63, 0.66, 0.98], "600 K": [0.68, 0.68, 0.71, 1.0], "900 K": [0.76, 0.76, 0.78, 1.1]}, "seebeck_mass_in_electron_masses": {"300 K": [1.0, 1.0, 1.1, 0.33], "600 K": [1.0, 1.0, 1.0, 0.59], "900 K": [0.95, 0.95, 0.93, 0.71]}, "highest_power_factor_over_relaxation_time_1e10_W_per_m_K2_s": {"300 K": 7.1, "600 K": 16, "900 K": 22}, "doping_at_that_power_factor_per_cm3": {"300 K": 1e+20, "600 K": 2e+20, "900 K": 2e+20}, "seebeck_coefficient_at_that_power_factor_microvolt_per_K": {"300 K": -131, "600 K": -161, "900 K": -173}, "gap_of_these_bands_eV": 1.1}, "ground_state": {"method": "r²SCAN", "program": "dft", "energy_above_hull_meV_per_atom": 32, "magnetic_order": "none"}, "notes_on_the_results": {"notes": ["The bands are r²SCAN's, corrected by a fit to HSE06's own levels at 41 k-points. Near the edges the fit misses a point that is left out of it by about 2 meV, on average.", "The bands have a gap of 1.10 eV, against a gap of 0.75 eV in r²SCAN with spin–orbit coupling.", "Within 0.3 eV of their bottom, the conduction bands have minima at the zone-boundary point k = (1, 0, −0.5) (one valley). Here k is in the reciprocal axes of the conventional cell. Valleys with a barrier of under 15 meV between them count as one. Where two bands cross, the interpolation can make the crossing look like a valley.", "The sums count the calculated bands' states within 1.2 eV of the band edges, with BoltzTraP2's limit on the Fermi function's argument (fd._FD_XMAX) set to 60. For the second set, our script finds the mean squared velocity at each energy in bins of 0.005 meV, on up to eight randomly shifted k-meshes.", "BoltzTraP2 interpolated the bands from 507 k-points that symmetry leaves distinct, and misses further points near the edges by about 1 meV. The crystal's lattice planes lie up to 9.7 Å apart, so each k-point near a band edge was put on a line of 12 across the zone, at right angles to those planes. As a check, the sums were repeated with lines of half as many, and with a Fourier series that is smoother from one line to the next, each time with other random shifts. That changes the given tables of Seebeck coefficients and conductivities by 3% or less, with a coefficient's size taken as at least 86 μV/K and at most 500. Any that it changes by over 5%, or doesn't give, is null, as is an axis's coefficient wherever its conductivity is. So is any mass or power factor that rests on one, or itself changes by over 10%, or whose best doping isn't settled.", "The undoped crystal's own electrons and holes change the coefficient by 10 μV/K or more up to 10¹⁸ per cm³ at 900 K, and the second set's often at heavier doping and lower temperature too. Those values hang on the gap, and on giving electrons and holes the same relaxation time.", "The undoped values hang on the gap, and the coefficient above all on the assumption that electrons and holes have the same relaxation time. At 600 K they hold only for a perfect crystal, since a real one's defects can outnumber so few carriers. At 300 K so few carriers cross the gap that they aren't given.", "The remaining notes are on the crystal's structure and ground state.", "At its size, the gap in r²SCAN is typically 20 to 40% too narrow, by our tests, and can be under half the real one."]}, "run_times": {"this_property": ["r²SCAN+SOC single point with band energies, 5 runs (14 atoms, 81 k-points): from 22 s (bands at 36 k-points) to 68 s (bands at 95 k-points) on 16 vCPUs, summing to 3.2 min.", "Gaussian-process model of a hybrid's correction to the bands, 3 runs: 2 s each on 4 vCPUs (AMD EPYC), summing to 6 s.", "HSE06+SOC single point with band energies, 3 runs (14 atoms, 24 k-points, light settings): from 45 s (bands at 12 k-points) to 2.4 min (bands at 9 k-points) on 32 vCPUs, summing to 4.7 min.", "r²SCAN+SOC single point with band energies, 2 runs (14 atoms, 81 k-points): 2.9 min (bands at 131 k-points) and 3.7 min (bands at 130 k-points) on 16 vCPUs (Intel Xeon).", "BoltzTraP2, band interpolation and Boltzmann transport, 3 runs (14 atoms, 7 bands): from 10 s (405 irreducible k-points) to 11 s (507 irreducible k-points) on 4 vCPUs (AMD EPYC), summing to 31 s.", "BoltzTraP2, band interpolation and search for valleys (14 atoms, 7 bands, 252 irreducible k-points): 5 s on 4 vCPUs (AMD EPYC).", "Together these used 5.2 vCPU-hours."]}}